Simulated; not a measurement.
{"formula": "K3O(NO2)", "space_group": "I4cm", "property": "electronic permittivity and Born charges", "method": {"name": "HSE06 perturbation theory, with the ions held, on the structure from r²SCAN", "program": "dft", "known_error": "In our tests of HSE06 on 19 crystals without moments, the electronic permittivity was typically 2% from the measured one, and at worst 35% too low."}, "notes": ["The indices and the reflectance, at normal incidence, hold well below the gap and above the vibrations, and the polarisability is by Clausius and Mossotti's relation. A single permittivity is a mean over directions, and the single index and the reflectance follow from the mean electronic permittivity. The principal indices are listed lowest first, and the birefringence is their spread.", "Tensors have x along a and y in the plane of a and b, and a Born tensor is that of the atom at its site's listed position, with a row for each direction of the field. An element's sites are numbered in the structure's order.", "The structure's stability wasn't tested in HSE06."], "caution": "Some of these results are doubtful; see the notes after them.", "structure": {"cell": {"a": 7.157, "c": 10.37}, "sites": [["K", "4a", 0, 0, 0], ["K", "8c", 0.1868, 0.6868, 0.2603], ["N", "4b", 0.5, 0, 0.0314], ["O", "4a", 0, 0, 0.2462], ["O", "8c", 0.1054, 0.6054, 0.9657]], "relaxed_in": "r²SCAN", "starting_structure": "a measured one from the Crystallography Open Database"}, "values": {"electronic_permittivity": 2.66, "refractive_index": 1.63, "principal_refractive_indices": [1.61, 1.641, 1.641], "birefringence": 0.032, "reflectance_below_the_gap": 0.058, "electronic_polarisability_Å3_per_formula_unit": 11.3, "electronic_permittivity_tensor": [[2.69, 0, 0], [0, 2.69, 0], [0, 0, 2.59]], "born_charges_e": [{"site": "K1", "mean": 1.14, "tensor": [[1.06, 0.11, 0], [-0.11, 1.06, 0], [0, 0, 1.29]]}, {"site": "K2", "mean": 1.1, "tensor": [[1.13, -0.09, 0.07], [-0.09, 1.13, 0.07], [0.02, 0.02, 1.04]]}, {"site": "N", "mean": 0.93, "tensor": [[1.36, -1.39, 0], [-1.39, 1.36, 0], [0, 0, 0.08]]}, {"site": "O1", "mean": -2.17, "tensor": [[-2.17, 0.14, 0], [-0.14, -2.17, 0], [0, 0, -2.17]]}, {"site": "O2", "mean": -1.05, "tensor": [[-1.26, -0.64, 0.61], [-0.64, -1.26, 0.61], [-0.11, -0.11, -0.64]]}]}, "ground_state": {"method": "r²SCAN", "program": "dft", "energy_above_hull_meV_per_atom": 22, "magnetic_order": "none"}, "notes_on_the_results": {"notes": ["Where the gap without exact exchange is narrow or closed, as it is here, HSE06's electronic permittivity can be far off.", "The remaining notes are on the crystal's structure and ground state.", "In r²SCAN, a gap as narrow as this crystal's is often half the real one, or less."]}, "run_times": {"this_property": ["HSE06 single point (14 atoms, 3×3×3 k-mesh): 22 s on 16 vCPUs (Intel Xeon).", "HSE06 DFPT permittivity and Born charges with their ground state (14 atoms, 3×3×3 k-mesh, further k-points of its own for the field's response): 2.0 min on 16 vCPUs (Intel Xeon).", "Together these used 38 vCPU-minutes."]}}